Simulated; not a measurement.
{"formula": "Ti2Zn5Si", "space_group": "Pbam", "property": "optical response and colour of a metal", "method": {"name": "r²SCAN", "program": "dft", "known_error": "In our tests on 21 metals, its reflectance near 633 nm missed the measured one by 4 percentage points in the median, but by 19 to 28 in copper, TiN and AuAl₂, and in an earlier test by 38 in VN."}, "notes": ["The spectrum is that of independent particles, without local fields or spin–orbit coupling. The free electrons' damping isn't calculated, but taken as 0.1 eV. The transitions between bands are smeared by 0.1 eV, and their lifetimes, which would smooth peaks and dips, are left out.", "A reflectance is a flat surface's at normal incidence, and the colour is that of its mirror reflection in daylight. They and ε are means over polarisations. The film is free-standing and has that mean ε, and the sunlight is AM1.5G. The sphere is far smaller than the wavelength, and a value for a range is a mean over photon energy.", "The lowest plasmon is taken as the first energy at which ε₁ rises through zero with an ε₂ under 2, or under 5 if that zero is sharp. The strongest peak of energy loss can lie far higher. Over 8 eV ε₁ often grazes zero, so the plasmon can be many eV wide, and another zero could have counted. Its energy hasn't been tested against measurement."], "structure": {"cell": {"a": 5.495, "b": 10.989, "c": 3.78}, "sites": [["Ti", "4g", 0.2222, 0.3848, 0], ["Zn", "2b", 0, 0, 0.5], ["Zn", "4g", 0.2241, 0.1331, 0], ["Zn", "4h", 0.0224, 0.753, 0.5], ["Si", "2d", 0, 0.5, 0.5]], "relaxed_in": "r²SCAN", "starting_structure": "a guess, made by putting other elements into another crystal's structure, and relaxing or resizing it with learned potentials"}, "values": {"unscreened_plasma_energy_of_free_electrons_eV": 3.76, "least_unscreened_plasma_energy_over_polarisations_eV": 3.36, "polarisation_of_plasmon_and_onset": "along c", "lowest_plasmon_eV": 15.54, "interband_onset_eV": null, "reflectance_percent": {"450 nm": 47, "550 nm": 50, "633 nm": 50, "650 nm": 50}, "permittivity_at_633_nm": {"ε1": 4.3, "ε2": 20}, "interband_ε2": {"0.5 eV": 47, "0.75 eV": 39, "1 eV": 31, "1.25 eV": 19, "1.5 eV": 19, "2 eV": 19, "3 eV": 11, "5 eV": 18}, "colour_CIELAB": {"L*": 76, "a*": -2, "b*": 3, "C*": 4}, "sunlight_absorbed_by_an_opaque_piece_percent": 46, "daylight_through_a_10_nm_film_percent": 24, "width_of_hyperbolic_range_eV": 0.0, "absorption_of_a_small_sphere_in_water_um2_per_um3": {"400 to 700 nm": 15, "700 to 1350 nm": 6.2}, "mean_interband_ε2_from_800_to_2500_nm": 30}, "ground_state": {"method": "r²SCAN", "program": "dft", "energy_above_hull_meV_per_atom": 0, "magnetic_order": "none"}, "notes_on_the_results": {"notes": ["The free electrons' plasma energy is 3.76 eV (3.4 along a, 3.4 along b and 4.4 along c). The plasmon is given for light polarised along c, where the crystal conducts best. That polarisation's ε₁ first rises through zero at 1.55 eV, but with an ε₂ of 18 that is too damped to count as a plasmon. The lowest zero that is sharp, or has little loss, is the plasmon at 15.54 eV.", "Up to 8 eV, the mean ε₂ of the transitions between bands has a local peak of 18 at 4.6 eV. For light polarised along c, the ε₂ of the transitions between bands is already over 1 at 0.3 eV, the lowest energy that is looked at, so no onset is given. A clear window, in which it stays under 1 just above the plasmon, is looked for only where the plasmon lies under 5 eV.", "At 633 nm, depending on the polarisation, it reflects 52% along a, 50% along b and 50% along c, a contrast of 2 points.", "Between 0.5 and 5 eV, a small sphere of it in water absorbs with its most prominent peak at 3.28 eV, where its cross-section for each volume is 25 μm² per μm³ and ε is 2.9 + 9.6i for the polarisation that absorbs most. By 5 eV that cross-section has risen further, to 30. The sphere's plasmon needs ε₁ near −3.5 and a small ε₂.", "From 1.14 eV to 1.55 eV, ε₁ is negative for one polarisation and positive for another, and that is the widest of several such stretches. But to count as hyperbolic it has to be larger in size than ε₂ in both, and no such range is 0.05 eV wide. Within that stretch it comes nearest at 1.32 eV, where ε is 5.0 + 21i along a, 2.7 + 18i along b and −4.5 + 19i along c."]}, "run_times": {"this_property": ["r²SCAN single point with independent-particle optics (16 atoms, 252 k-points, 126-point k-mesh for the optics, 181 bands, k·p interpolation between the k-points): 2.9 min on 4 vCPUs (AMD EPYC)."]}}